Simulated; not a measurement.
{"material": "amorphous Si₀.₆Ga₀.₄O₁.₈ on monolayer MoS₂", "family": "amorphous insulators on monolayer channels", "design": {"channel": "MoS2", "host": "Si", "guest": "Ga", "share": 0.4, "nitrogen": 0}, "what": "one periodic stack of amorphous Si₀.₆Ga₀.₄O₁.₈ and monolayer MoS₂, with two interfaces", "formula": "Ga18Mo12H8O85S24Si27", "method": "A stack is periodic, with one perfect trigonal prismatic sheet of 12 formula units between the two faces of a film of the insulator. The film was melted and quenched alone by the learned potential PET-MAD, with every mass set to 25 u, and four hydrogens on each face, which extra anions balance (two H₂O in an oxide). Restraints kept it within 21 Å, the anions apart, and each hydrogen on an anion near its face. That potential, with D3's dispersion, laid the sheet on the film and set the stack's height. Then r²SCAN+rVV10 relaxed its atoms for up to about eight steps at Γ, and r²SCAN at one other k-point lined up the sheet and the film's middle by the potentials at their atoms. The insulator's edges are medians over 6 cells of the glass alone, which PET-MAD quenched and r²SCAN relaxed. They are from PBE0 with 1/ε∞ of exact exchange, in one snapshot of PET-MAD's zero-point and 300 K vibrations. The sheet is cut from the 2H crystal, as r²SCAN+rVV10 relaxes that. Its edges are the free sheet's in HSE06, each moved as spin–orbit coupling moves r²SCAN's. The code is our DFT code, but for the crystal, the spin–orbit shifts and the glass's ε∞, which are VASP's.", "check_against_measurements": {"summary": "This method failed its check, against 20 barriers for holes by photoemission on MoS₂ and WS₂ of one or more layers. A change of insulator was 1.31 eV off (root mean square), where 0.5 was allowed and predicting no change gives 1.28. The values were 1.0 eV off, and the worst, one each of TiO₂ and ZnO, 2.5 eV. Three changes of channel on silica were 0.95 eV off, against 0.57. Six conduction edges by internal photoemission were from 0.4 eV too low to 1.4 eV too high. These figures are from before hydrogen was tethered to the anions in the melt. The channel's gap, which the barrier for electrons subtracts, is unchecked, as are the density, the permittivity and the bonds.", "properties": {}}, "caveats": ["The barriers rest on the dipoles of the film's faces, which the potential and the assumed amount of hydrogen set, and the standard errors leave that out. The potential feels no long-range field, and nothing keeps a film unpolarised. So a stack's barriers are for the film's middle, between faces whose own can differ by 2 eV. An insulator that is grown on a sheet may meet it quite differently, and its screening of the sheet's gap isn't included.", "A stack has a gap if r²SCAN gives it over 0.3 eV at its one k-point. The others are averaged in, and the mean is unsound if they are the majority.", "By our own rule, a cell is partly crystallised if its cations' strongest Bragg peak is over half a perfect crystal's. Glassy ones have 0.15 to 0.4 of it, and some lie between.", "The hybrid's gaps of these glasses can miss those of real films by about 2 eV either way. Silica's is 9.9 eV against a measured 8.9 (Afanas'ev and Stesmans, 2000).", "The quick quench leaves defects in some films, such as molecules of water, or silicon with under four anions."], "against_photoemission": "This very pair wasn't compared. In the check's SiO₂ on monolayer MoS₂, the insulator's conduction edge over the channel's valence edge is 1.41 eV above one group's measured value. In the check's SiO₂ on multilayer MoS₂, the insulator's conduction edge over the channel's valence edge is 0.97 eV above one group's measured value. This design may miss by another amount.", "this_stack": {"electron_barrier_ev": 1.743, "hole_barrier_ev": 3.486, "r2scan_gap_at_one_k_point_ev": 2.119}, "mean_of_all_stacks": {"electron_barrier_ev": 1.469, "hole_barrier_ev": 3.758, "percent_with_a_gap": 100.0}, "partly_crystallised": false, "strongest_bragg_peak_of_the_cations": 0.22, "closest_pair_across_without_hydrogen": {"atoms": "S–O", "angstrom": 2.94}, "hydrogens_on_no_anion": 0, "oxygens_with_two_or_more_hydrogens": 2, "silicons_with_under_four_anions": 0, "quench_ps": 13.8, "structure_from_learned_potential": {"lattice_angstrom": [[11.0, 0.0, 0.0], [-5.5, 9.526, 0.0], [0.0, 0.0, 28.165]], "sites_fractional": [["Mo", 0.159, 0.6582, 0.0581], ["S", 0.8258, 0.325, 0.0033], ["S", 0.8273, 0.3268, 0.1137], ["Mo", 0.3272, 0.9926, 0.0581], ["S", 0.9927, 0.6579, 0.0024], ["S", 0.9924, 0.6594, 0.1126], ["Mo", 0.1599, 0.1593, 0.0576], ["S", 0.8249, 0.825, 0.0024], ["S", 0.8258, 0.8248, 0.1127], ["Mo", 0.3261, 0.4915, 0.0584], ["S", 0.9922, 0.1588, 0.0027], ["S", 0.9933, 0.159, 0.1132], ["Mo", 0.4926, 0.8251, 0.059], ["S", 0.1594, 0.4917, 0.0031], ["S", 0.1589, 0.492, 0.1134], ["Mo", 0.4934, 0.3258, 0.0583], ["S", 0.1614, 0.9929, 0.0026], ["S", 0.1601, 0.9926, 0.1122], ["Mo", 0.6594, 0.658, 0.0582], ["S", 0.3273, 0.3261, 0.0028], ["S", 0.3259, 0.3249, 0.1133], ["Mo", 0.826, 0.9919, 0.0582], ["S", 0.4931, 0.6588, 0.0038], ["S", 0.4932, 0.6582, 0.1138], ["Mo", 0.6594, 0.1598, 0.059], ["S", 0.327, 0.8251, 0.0034], ["S", 0.3251, 0.8253, 0.1137], ["Mo", 0.8259, 0.4918, 0.0581], ["S", 0.4939, 0.1598, 0.0032], ["S", 0.4923, 0.1596, 0.1138], ["Mo", 0.9927, 0.8251, 0.0573], ["S", 0.6597, 0.492, 0.003], ["S", 0.6603, 0.4926, 0.1135], ["Mo", 0.9926, 0.3253, 0.0582], ["S", 0.658, 0.9928, 0.0045], ["S", 0.6602, 0.9927, 0.1142], ["Si", 0.4804, 0.7739, 0.5473], ["Si", 0.9817, 0.5212, 0.5771], ["Si", 0.3304, 0.3603, 0.8576], ["O", 0.9882, 0.0751, 0.8332], ["Si", 0.2411, 0.4849, 0.5653], ["O", 0.2947, 0.7167, 0.3537], ["Si", 0.7155, 0.9848, 0.7125], ["O", 0.2954, 0.9177, 0.7556], ["O", 0.7797, 0.1414, 0.2642], ["O", 0.6438, 0.1393, 0.6186], ["O", 0.0597, 0.8629, 0.2888], ["Ga", 0.0209, 0.7415, 0.5064], ["Ga", 0.1586, 0.8958, 0.4286], ["Ga", 0.2679, 0.673, 0.4716], ["O", 0.5382, 0.4687, 0.7351], ["O", 0.7343, 0.9695, 0.9085], ["O", 0.8292, 0.8848, 0.2808], ["O", 0.7408, 0.8845, 0.7508], ["O", 0.88, 0.8008, 0.3625], ["O", 0.7826, 0.1342, 0.5414], ["O", 0.3407, 0.5364, 0.7258], ["O", 0.3341, 0.3855, 0.8], ["O", 0.0687, 0.2665, 0.4106], ["Si", 0.9688, 0.776, 0.6099], ["Si", 0.0734, 0.2337, 0.3545], ["O", 0.337, 0.1223, 0.2935], ["Si", 0.8977, 0.6983, 0.4012], ["O", 0.0246, 0.6918, 0.221], ["O", 0.0084, 0.0832, 0.6639], ["O", 0.529, 0.6494, 0.7945], ["O", 0.661, 0.2819, 0.3279], ["O", 0.5789, 0.8672, 0.3159], ["O", 0.1069, 0.548, 0.7434], ["O", 0.9927, 0.0875, 0.5132], ["O", 0.9109, 0.2155, 0.6211], ["Si", 0.1264, 0.0396, 0.673], ["O", 0.5302, 0.1132, 0.2379], ["O", 0.8124, 0.459, 0.7156], ["Ga", 0.7638, 0.9977, 0.3059], ["O", 0.8324, 0.6322, 0.2862], ["Ga", 0.7217, 0.833, 0.6137], ["O", 0.1592, 0.0459, 0.4513], ["Si", 0.4409, 0.8612, 0.3367], ["Si", 0.6591, 0.8159, 0.7987], ["O", 0.2409, 0.119, 0.5394], ["O", 0.5927, 0.3864, 0.2424], ["Ga", 0.1343, 0.5189, 0.3599], ["Si", 0.9753, 0.2099, 0.6713], ["Ga", 0.3087, 0.2285, 0.5909], ["O", 0.7967, 0.0664, 0.4505], ["Si", 0.7904, 0.2162, 0.5896], ["O", 0.4142, 0.861, 0.574], ["O", 0.6009, 0.9043, 0.8267], ["O", 0.4126, 0.2126, 0.382], ["O", 0.1043, 0.3651, 0.6838], ["O", 0.5351, 0.2097, 0.6929], ["Ga", 0.344, 0.8074, 0.6311], ["O", 0.244, 0.3515, 0.5841], ["O", 0.6738, 0.9043, 0.662], ["O", 0.7025, 0.2479, 0.4164], ["Ga", 0.6323, 0.3911, 0.714], ["O", 0.7648, 0.5459, 0.3963], ["O", 0.8988, 0.1293, 0.3481], ["O", 0.2149, 0.5026, 0.5081], ["Si", 0.5778, 0.8929, 0.8853], ["O", 0.9455, 0.4028, 0.3788], ["O", 0.0612, 0.6056, 0.3037], ["Si", 0.1483, 0.9134, 0.7649], ["O", 0.8122, 0.7417, 0.6247], ["O", 0.4825, 0.975, 0.3778], ["O", 0.977, 0.3078, 0.4824], ["Si", 0.1125, 0.0523, 0.8546], ["O", 0.2241, 0.2978, 0.4786], ["O", 0.4984, 0.7228, 0.8967], ["Si", 0.4318, 0.5041, 0.7621], ["O", 0.8332, 0.378, 0.5829], ["O", 0.0063, 0.8328, 0.5564], ["O", 0.3522, 0.8934, 0.293], ["O", 0.4962, 0.4469, 0.8745], ["O", 0.2223, 0.9558, 0.3665], ["O", 0.1149, 0.5013, 0.5897], ["O", 0.1985, 0.5258, 0.426], ["O", 0.0788, 0.8881, 0.6481], ["O", 0.2404, 0.4194, 0.8848], ["Si", 0.9409, 0.5774, 0.2638], ["O", 0.0009, 0.9232, 0.2036], ["Si", 0.0868, 0.8592, 0.2295], ["O", 0.1552, 0.9622, 0.8195], ["O", 0.028, 0.9539, 0.901], ["O", 0.9911, 0.5727, 0.5233], ["Si", 0.3773, 0.0298, 0.2593], ["O", 0.8499, 0.1434, 0.7107], ["Ga", 0.5725, 0.6301, 0.8676], ["O", 0.27, 0.1601, 0.652], ["Si", 0.8885, 0.7943, 0.3057], ["O", 0.1382, 0.024, 0.7298], ["O", 0.8544, 0.4185, 0.2473], ["O", 0.6441, 0.8319, 0.5588], ["Ga", 0.782, 0.4036, 0.3749], ["O", 0.4918, 0.9647, 0.9041], ["O", 0.395, 0.9851, 0.6546], ["O", 0.2134, 0.8302, 0.8957], ["O", 0.9378, 0.77, 0.4532], ["Ga", 0.8682, 0.9528, 0.8789], ["O", 0.0124, 0.7588, 0.758], ["Si", 0.2832, 0.1195, 0.3476], ["Ga", 0.8609, 0.2179, 0.4112], ["O", 0.3944, 0.6215, 0.5752], ["Si", 0.1406, 0.3774, 0.461], ["O", 0.1964, 0.7954, 0.4734], ["O", 0.5842, 0.9909, 0.734], ["O", 0.258, 0.1949, 0.868], ["O", 0.9851, 0.636, 0.6154], ["O", 0.1544, 0.1488, 0.3444], ["Si", 0.155, 0.1341, 0.4964], ["Ga", 0.9753, 0.5939, 0.7366], ["O", 0.744, 0.778, 0.8412], ["Ga", 0.1647, 0.7855, 0.3318], ["O", 0.1459, 0.3813, 0.3265], ["Si", 0.1995, 0.5262, 0.7037], ["O", 0.2576, 0.6608, 0.6679], ["O", 0.4475, 0.7665, 0.4914], ["Ga", 0.687, 0.2609, 0.2644], ["O", 0.4866, 0.2491, 0.5996], ["Ga", 0.545, 0.1599, 0.3795], ["Ga", 0.4443, 0.0187, 0.7205], ["Si", 0.8825, 0.1377, 0.4983], ["O", 0.0497, 0.7109, 0.3873], ["Si", 0.5101, 0.1516, 0.635], ["O", 0.2528, 0.9522, 0.2197], ["H", 0.6029, 0.4038, 0.2085], ["H", 0.8783, 0.2118, 0.2634], ["H", 0.9257, 0.9212, 0.2225], ["H", 0.6501, 0.4774, 0.2573], ["H", 0.1998, 0.8521, 0.8635], ["H", 0.2835, 0.5185, 0.8912], ["H", 0.1532, 0.8543, 0.9136], ["H", 0.3881, 0.9156, 0.902]]}, "structure_after_r2scan": {"lattice_angstrom": [[11.0, 0.0, 0.0], [-5.5, 9.526, 0.0], [0.0, 0.0, 28.165]], "sites_fractional": [["Mo", 0.1124, 0.5722, 0.0593], ["S", 0.7782, 0.2382, 0.0037], ["S", 0.7792, 0.2392, 0.1149], ["Mo", 0.2803, 0.9052, 0.0592], ["S", 0.9457, 0.5714, 0.0034], ["S", 0.9453, 0.5717, 0.1144], ["Mo", 0.1123, 0.072, 0.0593], ["S", 0.7781, 0.7388, 0.0034], ["S", 0.7798, 0.7391, 0.1146], ["Mo", 0.2787, 0.4048, 0.0596], ["S", 0.9459, 0.0724, 0.0039], ["S", 0.9455, 0.0729, 0.1144], ["Mo", 0.4454, 0.7381, 0.06], ["S", 0.1127, 0.4055, 0.0039], ["S", 0.1118, 0.4055, 0.1148], ["Mo", 0.4448, 0.2385, 0.0598], ["S", 0.1134, 0.9052, 0.0039], ["S", 0.1131, 0.9036, 0.1136], ["Mo", 0.6123, 0.5724, 0.0594], ["S", 0.2789, 0.2387, 0.0039], ["S", 0.2778, 0.2377, 0.1152], ["Mo", 0.7789, 0.9056, 0.0593], ["S", 0.4451, 0.5716, 0.0042], ["S", 0.4456, 0.5713, 0.1152], ["Mo", 0.6121, 0.0724, 0.0596], ["S", 0.2803, 0.7384, 0.0039], ["S", 0.2786, 0.7385, 0.1151], ["Mo", 0.779, 0.4052, 0.0592], ["S", 0.446, 0.0734, 0.0041], ["S", 0.4455, 0.0719, 0.115], ["Mo", 0.9453, 0.7378, 0.0588], ["S", 0.6116, 0.4052, 0.0042], ["S", 0.6127, 0.4058, 0.115], ["Mo", 0.9453, 0.2389, 0.0591], ["S", 0.6105, 0.9045, 0.005], ["S", 0.6127, 0.9058, 0.1152], ["Si", 0.4941, 0.7988, 0.5474], ["Si", 0.9951, 0.543, 0.5767], ["Si", 0.3502, 0.3823, 0.8572], ["O", 0.0057, 0.1001, 0.8327], ["Si", 0.2555, 0.5081, 0.565], ["O", 0.304, 0.7411, 0.353], ["Si", 0.7276, 0.0054, 0.7132], ["O", 0.3075, 0.936, 0.7547], ["O", 0.7875, 0.1661, 0.2637], ["O", 0.6586, 0.1598, 0.6188], ["O", 0.0682, 0.888, 0.2881], ["Ga", 0.0325, 0.7634, 0.5059], ["Ga", 0.1703, 0.9178, 0.4277], ["Ga", 0.2799, 0.6961, 0.4716], ["O", 0.5516, 0.4906, 0.7336], ["O", 0.7519, 0.9957, 0.9084], ["O", 0.8384, 0.9104, 0.2815], ["O", 0.7547, 0.907, 0.7515], ["O", 0.8912, 0.8255, 0.3626], ["O", 0.7944, 0.1571, 0.5406], ["O", 0.3546, 0.5581, 0.7257], ["O", 0.3506, 0.4058, 0.7995], ["O", 0.079, 0.2913, 0.4103], ["Si", 0.9829, 0.7982, 0.6095], ["Si", 0.0842, 0.2595, 0.3541], ["O", 0.3468, 0.1476, 0.2931], ["Si", 0.9075, 0.7215, 0.401], ["O", 0.0319, 0.717, 0.2199], ["O", 0.0202, 0.1014, 0.6634], ["O", 0.5441, 0.6695, 0.7943], ["O", 0.6702, 0.3041, 0.3275], ["O", 0.5887, 0.8955, 0.3155], ["O", 0.1192, 0.5677, 0.7425], ["O", 0.0059, 0.1123, 0.5129], ["O", 0.9247, 0.2341, 0.6203], ["Si", 0.1399, 0.0602, 0.6726], ["O", 0.5384, 0.1387, 0.2373], ["O", 0.827, 0.4849, 0.7134], ["Ga", 0.7732, 0.0241, 0.3051], ["O", 0.8418, 0.6576, 0.286], ["Ga", 0.7362, 0.8576, 0.614], ["O", 0.1674, 0.0657, 0.4508], ["Si", 0.449, 0.8863, 0.3361], ["Si", 0.6726, 0.8355, 0.7994], ["O", 0.2544, 0.1424, 0.5382], ["O", 0.5996, 0.4102, 0.2434], ["Ga", 0.1454, 0.5451, 0.3594], ["Si", 0.9883, 0.2291, 0.6708], ["Ga", 0.3228, 0.2498, 0.5901], ["O", 0.8112, 0.0925, 0.4497], ["Si", 0.8042, 0.2374, 0.5894], ["O", 0.4282, 0.8854, 0.5746], ["O", 0.6123, 0.9208, 0.8279], ["O", 0.4224, 0.2375, 0.3817], ["O", 0.1182, 0.3837, 0.6836], ["O", 0.5498, 0.232, 0.6925], ["Ga", 0.3628, 0.8287, 0.6321], ["O", 0.2619, 0.3762, 0.5836], ["O", 0.6826, 0.9222, 0.6628], ["O", 0.7144, 0.2712, 0.4154], ["Ga", 0.6469, 0.4145, 0.7126], ["O", 0.7755, 0.5689, 0.3952], ["O", 0.909, 0.1554, 0.3478], ["O", 0.2311, 0.5264, 0.5077], ["Si", 0.5936, 0.912, 0.887], ["O", 0.9576, 0.4295, 0.3785], ["O", 0.0707, 0.6318, 0.3029], ["Si", 0.1619, 0.9347, 0.7645], ["O", 0.8265, 0.7655, 0.6242], ["O", 0.4882, 0.9989, 0.3776], ["O", 0.9921, 0.3336, 0.4831], ["Si", 0.1291, 0.0755, 0.8542], ["O", 0.2369, 0.3206, 0.4772], ["O", 0.5199, 0.7427, 0.8992], ["Si", 0.4462, 0.5256, 0.7619], ["O", 0.8471, 0.3995, 0.5831], ["O", 0.0205, 0.8557, 0.5561], ["O", 0.3601, 0.9184, 0.2925], ["O", 0.5167, 0.4682, 0.873], ["O", 0.231, 0.9809, 0.3657], ["O", 0.1274, 0.5214, 0.5891], ["O", 0.2102, 0.5501, 0.4258], ["O", 0.0929, 0.9084, 0.6481], ["O", 0.2619, 0.4417, 0.885], ["Si", 0.9498, 0.6032, 0.263], ["O", 0.0068, 0.9489, 0.2035], ["Si", 0.0935, 0.8842, 0.2282], ["O", 0.1693, 0.9827, 0.8191], ["O", 0.0448, 0.9786, 0.9006], ["O", 0.0052, 0.5953, 0.5229], ["Si", 0.3852, 0.0546, 0.2585], ["O", 0.8625, 0.1635, 0.7101], ["Ga", 0.5938, 0.652, 0.8692], ["O", 0.2824, 0.1811, 0.6511], ["Si", 0.8979, 0.8192, 0.3056], ["O", 0.1542, 0.0469, 0.7294], ["O", 0.8633, 0.4435, 0.2473], ["O", 0.6578, 0.8558, 0.5591], ["Ga", 0.7928, 0.4269, 0.3738], ["O", 0.5036, 0.9799, 0.905], ["O", 0.4107, 0.0061, 0.6551], ["O", 0.2257, 0.842, 0.8941], ["O", 0.9463, 0.7898, 0.4535], ["Ga", 0.8861, 0.9796, 0.879], ["O", 0.0256, 0.7806, 0.757], ["Si", 0.2934, 0.1449, 0.3472], ["Ga", 0.8715, 0.2411, 0.4096], ["O", 0.4072, 0.6469, 0.5756], ["Si", 0.1536, 0.4016, 0.4605], ["O", 0.2081, 0.8181, 0.4727], ["O", 0.5974, 0.0135, 0.7346], ["O", 0.277, 0.2165, 0.8667], ["O", 0.9978, 0.6575, 0.6149], ["O", 0.1647, 0.1744, 0.3439], ["Si", 0.1672, 0.1571, 0.4955], ["Ga", 0.9911, 0.6173, 0.7347], ["O", 0.7612, 0.8006, 0.8412], ["Ga", 0.1731, 0.8114, 0.3305], ["O", 0.1575, 0.4074, 0.3264], ["Si", 0.2128, 0.5451, 0.7034], ["O", 0.2701, 0.6789, 0.667], ["O", 0.4593, 0.7908, 0.4918], ["Ga", 0.695, 0.2868, 0.2636], ["O", 0.4995, 0.2673, 0.599], ["Ga", 0.5547, 0.1846, 0.3795], ["Ga", 0.4579, 0.0416, 0.7211], ["Si", 0.8963, 0.1634, 0.4977], ["O", 0.0612, 0.7367, 0.387], ["Si", 0.5245, 0.1718, 0.6349], ["O", 0.26, 0.978, 0.2193], ["H", 0.5946, 0.4185, 0.2093], ["H", 0.886, 0.2356, 0.2608], ["H", 0.9307, 0.9458, 0.2221], ["H", 0.6559, 0.5049, 0.2557], ["H", 0.2103, 0.874, 0.8638], ["H", 0.3039, 0.5393, 0.8936], ["H", 0.1688, 0.8616, 0.9155], ["H", 0.4001, 0.9291, 0.9023]]}, "definitions": "The barrier for holes is the channel's valence edge less the insulator's, and that for electrons is the insulator's conduction edge less the channel's. By our own rule, the glass's valence edge passes over one filled level for every 20 anions, which in oxides usually puts it 0.2 to 0.7 eV under the highest, and with nitrogen can put it further. Its conduction edge passes over up to as many empty levels that are spread over fewer than ten atoms.", "run_times": ["r²SCAN and HSE06 on the channel in our DFT code, 2 runs (3 to 12 atoms): 8 to 30 s each on 16 vCPUs (AMD EPYC, Intel Xeon).", "melt, quench and vibrations of the glass with PET-MAD, 6 runs (112 atoms): 2,393 to 4,398 s each on 4 vCPUs (AMD EPYC).", "r²SCAN relaxation of the glass in our DFT code, 6 runs (112 atoms): 117 to 2,294 s each on 16 vCPUs (AMD EPYC, Intel Xeon).", "levels of the glass in our DFT code, once with HSE06 and twice with dielectric-dependent PBE0, 6 runs (112 atoms): 257 to 358 s each on 16 vCPUs (AMD EPYC).", "melt and quench of the film with PET-MAD, 16 runs (138 atoms): 972 to 2,376 s each on 4 vCPUs (AMD EPYC, Intel Xeon).", "relaxation of the sheet on the film with PET-MAD and D3, 16 runs (174 atoms): 334 to 1,632 s each on 4 vCPUs (AMD EPYC, Intel Xeon).", "r²SCAN+rVV10 relaxation of the stack in our DFT code, 16 runs (174 atoms): 50 to 188 s each on 16 vCPUs (AMD EPYC, Intel Xeon)."]}